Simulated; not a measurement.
{"formula": "MgCu2", "space_group": "Fd-3m", "property": "the elastic constants, and the bulk, shear and Young's moduli", "method": {"name": "small strains, starting from the crystal as relaxed in revTPSS", "program": "VASP 6.6.1", "run_in": "revTPSS", "as_run": ["The strained cells have a Gaussian smearing of 0.1 eV, on a k-mesh whose supercell is about 100 Å across.", "VASP strained the relaxed crystal, in revTPSS."], "in_general": "The cell is strained slightly along each independent direction, its atoms are relaxed, and the elastic constants are read from the stresses, in the ground state's own method and magnetic order. The moduli are Hill's means for a dense polycrystal at 0 K. They say how a perfect crystal gives at first, and nothing of when it yields or breaks. Our DFT code, VASP or ABINIT gives the forces and stresses, and our own scripts fit the constants to them. Outside our DFT code they also relax the atoms, and they correct VASP's stress for its cutoff."}, "notes": ["VASP strained the relaxed crystal, in revTPSS."], "structure": {"origin_choice": 2, "cell": {"a": 6.943}, "sites": [["Mg", "8a", 0.125, 0.125, 0.125], ["Cu", "16d", 0.5, 0.5, 0.5]], "relaxed_in": "revTPSS", "starting_structure": "a measured one from the Crystallography Open Database"}, "values": {"bulk_modulus_in_GPa": 106, "shear_modulus_in_GPa": 45, "Young's_modulus_in_GPa": 119}, "notes_on_the_results": {"notes": ["Elastic constants in GPa (atoms relaxed under strains of about 2%): C₁₁ = 153, C₁₂ = 82.6, C₄₄ = 53.4.", "A polycrystal, by Hill's mean: bulk modulus 106 GPa, shear modulus 45.1 GPa, Young's modulus 119 GPa, Poisson's ratio 0.31.", "The strained cells have a Gaussian smearing of 0.1 eV, on a k-mesh whose supercell is about 100 Å across. A Gaussian smearing of 0.1 eV, as here, can hide a softness that comes from flat bands at the Fermi level, and this calculation tests neither that width nor its k-mesh."]}, "run_times": {"this_calculation": ["The learned potential PET-OMat, finite-difference Hessian to precondition DFT's relaxation, 2 runs (6 atoms): 12 to 13 s each on 4 vCPUs (AMD EPYC).", "VASP, revTPSS relaxation in a fixed cell for the elastic constants, 2 runs (6 atoms, 21×21×21 k-mesh, 2 steps): 9.9 to 11 min each on 32 vCPUs.", "Together these used 11 vCPU-hours."]}}